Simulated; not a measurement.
{"formula": "Mn3Ir5", "space_group": "Cmmm", "property": "electric field gradients and quadrupole couplings", "method": {"name": "r²SCAN", "program": "dft", "known_error": "These runs use the DFT code's usual PAW data, as the ground state did."}, "notes": ["The gradients are for atoms at rest. Vzz is the tensor's principal value of largest size. A coupling is the size of eQVzz/h, for the isotope's tabulated quadrupole moment Q (Stone, IAEA, INDC(NDS)-0833, 2021). A site's number counts its element's sites in the structure's order.", "Spin–orbit coupling is left out, which can move the gradients at and beside Ir. In our tests it moved some heavy elements' by next to nothing, and Bi's in Bi₂Se₃ by over half.", "The gradients are those of the magnetic state, whose order, uneven filling of the orbitals or slight distortion can give a site a gradient or an asymmetry that the structure's symmetry forbids. Where it makes a site's atoms differ, the largest is given. An NQR line leaves out the hyperfine field of that order, which would split it.", "The remaining notes are on the crystal's structure and ground state.", "r²SCAN can give a metal moments that are too large, or that the real one lacks, and can choose the wrong order.", "r²SCAN's large moments on Mn made several metals' volumes over 5% too large in our tests."], "caution": "Some of these results are doubtful; see the notes after them.", "structure": {"cell": {"a": 7.438, "b": 7.696, "c": 3.849}, "sites": [["Mn", "2a", 0, 0, 0], ["Mn", "4j", 0, 0.2565, 0.5], ["Ir", "2b", 0.5, 0, 0], ["Ir", "4e", 0.25, 0.25, 0], ["Ir", "4h", 0.2467, 0, 0.5]], "relaxed_in": "r²SCAN", "starting_structure": "a calculated one from the Alexandria database"}, "values": {"sites": {"Mn1": {"Vzz_1e21_V_per_m2": 2.27, "asymmetry": 0.31, "isotope": "55Mn", "quadrupole_coupling_size_MHz": 18.1, "highest_NQR_line_MHz": 5.33}, "Mn2": {"Vzz_1e21_V_per_m2": -0.06, "asymmetry": 0.22, "isotope": "55Mn", "quadrupole_coupling_size_MHz": 0.482, "highest_NQR_line_MHz": 0.143}, "Ir1": {"Vzz_1e21_V_per_m2": -8.28, "asymmetry": 0.86, "Vzz_axis": "along a", "isotope": "191Ir", "quadrupole_coupling_size_MHz": 163, "highest_NQR_line_MHz": 91.1}, "Ir2": {"Vzz_1e21_V_per_m2": 9.27, "asymmetry": 0.81, "Vzz_axis": "at 26° to its shortest bond (to Mn)", "isotope": "191Ir", "quadrupole_coupling_size_MHz": 183, "highest_NQR_line_MHz": 101}, "Ir3": {"Vzz_1e21_V_per_m2": -9.55, "asymmetry": 0.69, "Vzz_axis": "along c", "isotope": "191Ir", "quadrupole_coupling_size_MHz": 188, "highest_NQR_line_MHz": 102}}}, "ground_state": {"method": "r²SCAN", "program": "dft", "energy_above_hull_meV_per_atom": 37, "magnetic_order": "ferrimagnetic"}, "notes_on_the_results": {"notes": ["By Löwdin's projections in the DFT code, Ir1's d orbitals hold 7.92 electrons, and dxy + dx²−y² − (dxz + dyz)/2 − dz² is +0.02, with z along the axis of Vzz; Ir2's d orbitals hold 7.99 electrons, and dxy + dx²−y² − (dxz + dyz)/2 − dz² is −0.12, with z along the axis of Vzz; Ir3's d orbitals hold 7.99 electrons, and dxy + dx²−y² − (dxz + dyz)/2 − dz² is +0.04, with z along the axis of Vzz. These counts move charge from anions to cations, so they compare only between sites with like neighbours, and to about 0.03 electron. A positive imbalance makes Vzz more positive, but uneven p orbitals, which aren't counted, often outweigh it.", "The gradient at Ir1, Ir2 and Ir3 is less sure than the known error says.", "At Mn1 and Mn2, a coarser mesh of k-points may change the gradient by up to a quarter, or by 0.04 × 10²¹ V/m² where it is small.", "Where the asymmetry is near 1, Vzz's sign and axis say little."]}, "run_times": {"this_property": ["r²SCAN single point with electric field gradients (8 atoms, 3,584 k-points, spin-polarised): 76 s on 16 vCPUs (Intel Xeon).", "r²SCAN single point with electric field gradients on a coarser k-mesh as a check (8 atoms, 1,728 k-points, spin-polarised): 58 s on 16 vCPUs (Intel Xeon).", "r²SCAN single point (8 atoms, 800 k-points, spin-polarised): 33 s on 16 vCPUs (AMD EPYC).", "Together these used 45 vCPU-minutes."]}}